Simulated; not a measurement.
{"series": "Binding of L, with a charge of −1, to give Y(III) with 2 × L, at a net charge of +1", "what_changes": "the ligand L", "about": "These values are gathered from the members' own records, and the series may have further members that aren't given here. A pair of members is compared in the methods that have both. The methods disagree on it if two put it in opposite orders, each by more than any stated margin, and it's otherwise too close to tell if one is within that margin. Signs are counted likewise. A percentage is null where the mean size is within the margin. Agreement between methods doesn't show that they're right.", "quantities": [{"quantity": "log₁₀ K of binding, with 12 outer waters", "methods_and_checks": ["Single points in def2-TZVPD and SMD water, with any CCSD(T) in a local approximation (DLPNO) and near its basis limit, on B3LYP-D4's structures and vibrations of the lowest forms that a learned potential proposed, at 25 °C. Any CCSD(T) has ωB97M-V's outer waters. All methods share their arrangements, which scatter by about 6 kJ/mol a solute, so small differences between members may be chance. Against 553 binding constants that were measured, or follow from measured constants, ωB97M-V's values with 12 outer waters were 2.5 powers of ten off on average (50% of their mean size), with a mean error of +1.8. The other methods' average misses were: PBE0-D3(BJ) 3.3, r²SCAN-D4 2.9, CCSD(T) 2.5 (on 131). Between like-charged cases that differ only in the ion or the ligand, the 2741 changes were off by 67% of their measured mean size, and 92% of the 1754 of a power of ten or more had the right sign. Within one oxidation state, the 2708 changes were off by 67% of their measured mean size, and 92% of the 1736 of a power of ten or more had the right sign. The check of ωB97M-V, whose marks were 2 powers of ten, 50% and 85%, was missed."], "members": [{"member": "acetate, as C₂H₃O₂⁻", "note": "[Y(C₂H₃O₂)(H₂O)₆]²⁺ + C₂H₃O₂⁻ ⇌ [Y(C₂H₃O₂)₂(H₂O)₅]⁺ + H₂O.", "ωB97M-V": 1.5, "PBE0-D3(BJ)": -0.6, "r²SCAN-D4": 0.9}, {"member": "chloride, as Cl⁻", "note": "[YCl(H₂O)₇]²⁺ + Cl⁻ ⇌ [YCl₂(H₂O)₆]⁺ + H₂O. Its record lists a doubt.", "ωB97M-V": -3.7, "PBE0-D3(BJ)": -3.7, "r²SCAN-D4": -4.1, "CCSD(T)": -2.5}, {"member": "fluoride, as F⁻", "note": "[YF(H₂O)₇]²⁺ + F⁻ ⇌ [YF₂(H₂O)₆]⁺ + H₂O.", "ωB97M-V": 2.9, "PBE0-D3(BJ)": 2.5, "r²SCAN-D4": 2.7, "CCSD(T)": 4.6}, {"member": "glycinate, as C₂H₄NO₂⁻", "note": "[Y(C₂H₄NO₂)(H₂O)₆]²⁺ + C₂H₄NO₂⁻ ⇌ [Y(C₂H₄NO₂)₂(H₂O)₄]⁺ + 2 H₂O.", "ωB97M-V": 5.1, "PBE0-D3(BJ)": 4.6, "r²SCAN-D4": 3.6}, {"member": "peroxide, as HO₂⁻", "note": "[Y(HO₂)(H₂O)₆]²⁺ + HO₂⁻ ⇌ [Y(HO₂)₂(H₂O)₅]⁺ + H₂O.", "ωB97M-V": 4.4, "PBE0-D3(BJ)": 4.1, "r²SCAN-D4": 4.0, "CCSD(T)": 5.6}, {"member": "phosphate, as H₂PO₄⁻", "note": "[Y(H₂PO₄)(H₂O)₇]²⁺ + H₂PO₄⁻ ⇌ [Y(H₂PO₄)₂(H₂O)₆]⁺ + H₂O.", "ωB97M-V": 2.2, "PBE0-D3(BJ)": 2.2, "r²SCAN-D4": 2.1}, {"member": "silicate, as H₃SiO₄⁻", "note": "[Y(H₃SiO₄)(H₂O)₇]²⁺ + H₃SiO₄⁻ ⇌ [Y(H₃SiO₄)₂(H₂O)₆]⁺ + H₂O.", "ωB97M-V": 6.6, "PBE0-D3(BJ)": 4.9, "r²SCAN-D4": 5.1}], "agreement": {"margin": 0.5, "all methods": {"on_each_member's_sign": {"agree": 6, "disagree": 1}, "on_each_pair's_order": {"agree": 18, "disagree": 0, "too_close_to_tell": 3}}, "PBE0-D3(BJ) against ωB97M-V": {"on_each_member's_sign": {"agree": 6, "disagree": 1}, "on_each_pair's_order": {"agree": 18, "disagree": 0, "too_close_to_tell": 3}, "mean_difference": -0.714, "mean_absolute_difference_as_percent_of_the_mean_size": 18.9, "mean_absolute_difference_in_changes_between_members_as_percent_of_their_mean_size": 24.6}, "r²SCAN-D4 against ωB97M-V": {"on_each_member's_sign": {"agree": 7, "disagree": 0}, "on_each_pair's_order": {"agree": 20, "disagree": 0, "too_close_to_tell": 1}, "mean_difference": -0.671, "mean_absolute_difference_as_percent_of_the_mean_size": 17.8, "mean_absolute_difference_in_changes_between_members_as_percent_of_their_mean_size": 17.4}, "CCSD(T) against ωB97M-V": {"on_each_member's_sign": {"agree": 3, "disagree": 0}, "on_each_pair's_order": {"agree": 3, "disagree": 0}, "mean_difference": 1.37, "mean_absolute_difference_as_percent_of_the_mean_size": 37.3, "mean_absolute_difference_in_changes_between_members_as_percent_of_their_mean_size": 6.2}}}, {"quantity": "log₁₀ K of binding, with no outer waters", "methods_and_checks": ["Single points in def2-TZVPD and SMD water, with any CCSD(T) in a local approximation (DLPNO) and near its basis limit, on B3LYP-D4's structures and vibrations of the lowest forms that a learned potential proposed, at 25 °C. Each species' form was chosen by ωB97M-V, allowing for outer waters, and so needn't be its lowest without them, or in another method. Against 553 binding constants that were measured, or follow from measured constants, ωB97M-V's values with no outer waters were 9.3 powers of ten off on average (185% of their mean size), with a mean error of +9.3. The other methods' average misses were: PBE0-D3(BJ) 10.0, r²SCAN-D4 10.1, LC-ωPBE-D3(BJ) 10.4, CCSD(T) 9.1 (on 188). Between like-charged cases that differ only in the ion or the ligand, the 2741 changes were off by 121% of their measured mean size, and 93% of the 1754 of a power of ten or more had the right sign. Within one oxidation state, the 2708 changes were off by 120% of their measured mean size, and 93% of the 1736 of a power of ten or more had the right sign. The check of ωB97M-V, whose marks were 2 powers of ten, 50% and 85%, was missed."], "members": [{"member": "acetate, as C₂H₃O₂⁻", "note": "[Y(C₂H₃O₂)(H₂O)₆]²⁺ + C₂H₃O₂⁻ ⇌ [Y(C₂H₃O₂)₂(H₂O)₅]⁺ + H₂O.", "ωB97M-V": 8.3, "PBE0-D3(BJ)": 7.1, "r²SCAN-D4": 8.5, "LC-ωPBE-D3(BJ)": 7.2}, {"member": "chloride, as Cl⁻", "note": "[YCl(H₂O)₇]²⁺ + Cl⁻ ⇌ [YCl₂(H₂O)₆]⁺ + H₂O. Its record lists a doubt.", "ωB97M-V": 5.1, "PBE0-D3(BJ)": 5.6, "r²SCAN-D4": 5.6, "LC-ωPBE-D3(BJ)": 5.5, "CCSD(T)": 6.2}, {"member": "fluoride, as F⁻", "note": "[YF(H₂O)₇]²⁺ + F⁻ ⇌ [YF₂(H₂O)₆]⁺ + H₂O.", "ωB97M-V": 15.5, "PBE0-D3(BJ)": 15.5, "r²SCAN-D4": 16.8, "LC-ωPBE-D3(BJ)": 14.7, "CCSD(T)": 17.2}, {"member": "glycinate, as C₂H₄NO₂⁻", "note": "[Y(C₂H₄NO₂)(H₂O)₆]²⁺ + C₂H₄NO₂⁻ ⇌ [Y(C₂H₄NO₂)₂(H₂O)₄]⁺ + 2 H₂O.", "ωB97M-V": 9.9, "PBE0-D3(BJ)": 10.4, "r²SCAN-D4": 9.7, "LC-ωPBE-D3(BJ)": 11.0}, {"member": "peroxide, as HO₂⁻", "note": "[Y(HO₂)(H₂O)₆]²⁺ + HO₂⁻ ⇌ [Y(HO₂)₂(H₂O)₅]⁺ + H₂O.", "ωB97M-V": 9.6, "PBE0-D3(BJ)": 9.3, "r²SCAN-D4": 10.9, "LC-ωPBE-D3(BJ)": 8.6, "CCSD(T)": 10.8}, {"member": "phosphate, as H₂PO₄⁻", "note": "[Y(H₂PO₄)(H₂O)₇]²⁺ + H₂PO₄⁻ ⇌ [Y(H₂PO₄)₂(H₂O)₆]⁺ + H₂O.", "ωB97M-V": 8.6, "PBE0-D3(BJ)": 9.3, "r²SCAN-D4": 9.3, "LC-ωPBE-D3(BJ)": 9.3}, {"member": "silicate, as H₃SiO₄⁻", "note": "[Y(H₃SiO₄)(H₂O)₇]²⁺ + H₃SiO₄⁻ ⇌ [Y(H₃SiO₄)₂(H₂O)₆]⁺ + H₂O.", "ωB97M-V": 9.7, "PBE0-D3(BJ)": 10.2, "r²SCAN-D4": 10.4, "LC-ωPBE-D3(BJ)": 10.1}], "agreement": {"margin": 0.5, "all methods": {"on_each_member's_sign": {"agree": 7, "disagree": 0}, "on_each_pair's_order": {"agree": 15, "disagree": 3, "too_close_to_tell": 3}}, "PBE0-D3(BJ) against ωB97M-V": {"on_each_member's_sign": {"agree": 7, "disagree": 0}, "on_each_pair's_order": {"agree": 16, "disagree": 0, "too_close_to_tell": 5}, "mean_difference": 0.1, "mean_absolute_difference_as_percent_of_the_mean_size": 5.5, "mean_absolute_difference_in_changes_between_members_as_percent_of_their_mean_size": 22.0}, "r²SCAN-D4 against ωB97M-V": {"on_each_member's_sign": {"agree": 7, "disagree": 0}, "on_each_pair's_order": {"agree": 16, "disagree": 0, "too_close_to_tell": 5}, "mean_difference": 0.643, "mean_absolute_difference_as_percent_of_the_mean_size": 7.3, "mean_absolute_difference_in_changes_between_members_as_percent_of_their_mean_size": 19.4}, "LC-ωPBE-D3(BJ) against ωB97M-V": {"on_each_member's_sign": {"agree": 7, "disagree": 0}, "on_each_pair's_order": {"agree": 16, "disagree": 1, "too_close_to_tell": 4}, "mean_difference": -0.0429, "mean_absolute_difference_as_percent_of_the_mean_size": 8.2, "mean_absolute_difference_in_changes_between_members_as_percent_of_their_mean_size": 31.5}, "CCSD(T) against ωB97M-V": {"on_each_member's_sign": {"agree": 3, "disagree": 0}, "on_each_pair's_order": {"agree": 3, "disagree": 0}, "mean_difference": 1.33, "mean_absolute_difference_as_percent_of_the_mean_size": 13.2, "mean_absolute_difference_in_changes_between_members_as_percent_of_their_mean_size": 5.8}}}, {"quantity": "the product's shortest bond from the centre to that ligand, in Å", "methods_and_checks": ["B3LYP-D4 in C-PCM water, with no outer waters. Each species' form was chosen by ωB97M-V, allowing for outer waters, and so needn't be its lowest without them, or in another method."], "members": [{"member": "acetate, as C₂H₃O₂⁻", "note": "In [Y(C₂H₃O₂)₂(H₂O)₅]⁺.", "B3LYP-D4": 2.411}, {"member": "chloride, as Cl⁻", "note": "In [YCl₂(H₂O)₆]⁺.", "B3LYP-D4": 2.702}, {"member": "fluoride, as F⁻", "note": "In [YF₂(H₂O)₆]⁺.", "B3LYP-D4": 2.124}, {"member": "glycinate, as C₂H₄NO₂⁻", "note": "In [Y(C₂H₄NO₂)₂(H₂O)₄]⁺.", "B3LYP-D4": 2.297}, {"member": "peroxide, as HO₂⁻", "note": "In [Y(HO₂)₂(H₂O)₅]⁺.", "B3LYP-D4": 2.247}, {"member": "phosphate, as H₂PO₄⁻", "note": "In [Y(H₂PO₄)₂(H₂O)₆]⁺.", "B3LYP-D4": 2.305}, {"member": "silicate, as H₃SiO₄⁻", "note": "In [Y(H₃SiO₄)₂(H₂O)₆]⁺.", "B3LYP-D4": 2.21}]}]}